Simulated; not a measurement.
{"formula": "MgI2·2H2O", "space_group": "C2/m", "property": "band gap", "method": {"name": "HSE06, without phonons or spin–orbit coupling, but for the values that name the coupling", "program": "dft", "known_error": "In our tests on crystals other than halides to which it gave 4 to 6 eV, HSE06 missed 14 measured band gaps by 0.4 eV on average, nearly always too narrow, and 28 edges of absorption by as much, either way."}, "notes": ["The change that spin–orbit coupling makes to the gap is from HSE06 made self-consistent with it.", "Coordinates of k are in the reciprocal axes of the conventional cell."], "structure": {"cell": {"a": 8.305, "b": 9.062, "c": 4.188, "beta": 100.15}, "sites": [["Mg", "2a", 0, 0, 0], ["O", "4g", 0, 0.2216, 0], ["H", "8j", 0.075, 0.2857, 0.1424], ["I", "4i", 0.2539, 0, 0.5719]], "relaxed_in": "r²SCAN+rVV10", "starting_structure": "a calculated one, made by putting other elements into a structure from the Materials Project or the Crystallography Open Database and relaxing it with the learned potential PET-OMat"}, "values": {"band_gap_eV": 4.92, "gap_type": "indirect", "valence_top_at": "zone-boundary point k = (0, 1, 0)", "conduction_bottom_at": "Γ", "least_direct_gap_eV": 4.98, "least_direct_gap_at": "Γ", "band_gap_with_spin_orbit_eV": 4.74, "gap_type_with_spin_orbit": "direct, or nearly so", "least_direct_gap_with_spin_orbit_eV": 4.74}, "ground_state": {"method": "r²SCAN+rVV10", "program": "dft", "energy_above_hull_meV_per_atom": 0, "band_gap_eV": 4.42, "band_gap_with_spin_orbit_eV": 4.26, "magnetic_order": "none"}, "run_times": {"this_property": ["HSE06 single point with band energies, 2 runs (9 atoms): 7 s (36 k-points, bands at 3 k-points) and 10 s (30 k-points, bands at 1 k-point) on 16 vCPUs.", "HSE06+SOC single point with band energies (9 atoms, 30 k-points, bands at 1 k-point): 42 s on 16 vCPUs (AMD EPYC).", "Together these used 16 vCPU-minutes."]}}